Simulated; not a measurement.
{"formula": "Co2B2O5", "space_group": "P-1", "property": "altermagnetism and spin splitting", "method": {"name": "r²SCAN+U (U = 2.3 eV on Co)", "program": "dft", "known_error": "Its classing of a given order agreed with a second analysis for all 137 antiferromagnets in our tests, so it is as sure as the calculated order and structure."}, "notes": ["The remaining notes are on the crystal's structure and ground state.", "In our tests on oxides, the gap in r²SCAN with a U missed measured ones by 0.5 eV on average, and was about as often too wide as too narrow.", "r²SCAN+U can choose the wrong magnetic order, or give one to a crystal that really has none."], "values": {"is_altermagnet": false, "largest_spin_moment_within_a_sphere_μB": 2.62}, "structure": {"cell": {"a": 3.174, "b": 6.168, "c": 9.254, "alpha": 104.41, "beta": 90.57, "gamma": 92.02}, "sites": [["Co", "2i", 0.2286, 0.2174, 0.3594], ["Co", "2i", 0.2631, 0.6279, 0.8996], ["B", "2i", 0.1653, 0.1176, 0.8296], ["B", "2i", 0.1995, 0.6823, 0.354], ["O", "2i", 0.0617, 0.8618, 0.2992], ["O", "2i", 0.2419, 0.4782, 0.2558], ["O", "2i", 0.2383, 0.3011, 0.945], ["O", "2i", 0.2709, 0.7209, 0.5018], ["O", "2i", 0.2832, 0.9057, 0.8174]], "relaxed_in": "r²SCAN+U (U = 2.3 eV on Co)", "starting_structure": "a measured one from the Crystallography Open Database"}, "ground_state": {"method": "r²SCAN+U", "program": "dft", "energy_above_hull_meV_per_atom": 24, "magnetic_order": "antiferromagnetic"}, "notes_on_the_results": {"notes": ["In the calculated order, spins are parallel out to 3.22 Å, and opposed in all of the Co1–Co1 pairs at 4.11 Å and in none at 4.40 Å. An element's sites are numbered as they come in the structure. The real crystal's pattern can be another.", "It isn't an altermagnet, since a translation takes one spin's atoms to the other's, which makes the two spins' bands the same at every k-point. None of the orders that were searched is one."]}}